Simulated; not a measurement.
{"formula": "Cs3KPo2", "space_group": "P-4m2", "property": "spin–orbit splittings at the band edges", "method": {"name": "r²SCAN with spin–orbit coupling", "program": "dft", "known_error": "In our tests on 11 semiconductors with no atom heavier than tellurium, r²SCAN's split-off energies were typically 5% under the measured ones (in Carrier and Wei, arXiv:cond-mat/0403409), while its gaps are usually too narrow, and its spin splittings have had only one test against measurement (Sakano et al., arXiv:1205.3005)."}, "notes": ["The bands, and so the gap, were made self-consistent with spin–orbit coupling, with no atom moved.", "Coordinates of k are in the reciprocal axes of the conventional cell.", "The remaining notes are on the crystal's structure and ground state.", "Nearly all the compounds of Po from which the hull is built are copies of like elements' compounds, so a missing competing phase is likelier than usual.", "Without spin–orbit coupling, the gap in r²SCAN+rVV10 of a compound of Pb, Bi or Po can be far wider than the real one, as it is in PbTe and Bi₂Te₃.", "With spin–orbit coupling a gap in r²SCAN+rVV10 is usually too narrow, so it needn't be nearer the real one than the gap without."], "values": {"r²SCAN_gap_without_the_coupling_eV": 1.75, "r²SCAN_gap_with_the_coupling_eV": 1.29, "valence_top_at": "near k = (0.5, 0.48, 0)", "conduction_bottom_at": "Γ", "valence_spin_splitting_meV": 3, "valence_spin_splitting_coefficient_α_eV_Å": 0.07, "conduction_spin_splitting_meV": 0, "conduction_spin_splitting_coefficient_α_eV_Å": "under 0.05"}, "structure": {"cell": {"a": 6.284, "c": 8.876}, "sites": [["Cs", "1a", 0, 0, 0], ["Cs", "1b", 0.5, 0.5, 0], ["Cs", "1c", 0.5, 0.5, 0.5], ["K", "1d", 0, 0, 0.5], ["Po", "2g", 0, 0.5, 0.261]], "relaxed_in": "r²SCAN+rVV10", "starting_structure": "a guess, made by putting other elements into another crystal's structure, with its cell estimated from like compounds, by learned potentials and a fit to DFT's volumes"}, "ground_state": {"method": "r²SCAN+rVV10", "program": "dft", "energy_above_hull_meV_per_atom": 56, "magnetic_order": "none"}, "notes_on_the_results": {"notes": ["Without the coupling, the valence edge at M has three levels within 122 meV. With it, the second pair of levels there lies 88 meV lower than the first, and the third 510 meV lower. The closest fit to one threefold level has a split-off energy of 456 meV. That doesn't count as a value, since without the coupling another level lies only 109 meV beyond them, and may be among those pairs.", "Without the coupling, the conduction edge isn't a threefold level that lies clear of the other bands, so it gets no split-off energy.", "Spins at the valence edge: the band's two branches lie 3.0 meV apart. The edge lies 0.021 Å⁻¹ from M, where time reversal makes them meet, and under 1 meV higher than the band there. Near M they part by 2αk, with a linear coefficient α of 0.07 eV Å across [0 0 1] and next to nothing along it. The spins turn the opposite way to k as k goes round the point, in Dresselhaus's pattern. Their component along any one axis makes up at most 50% of their squared length, with each direction of k weighted by its splitting squared. Rashba's pattern makes up 0% of the spins' squared length, with the same weights.", "Spins at the conduction edge: the band's two branches lie within 1 meV of each other. Near Γ they have no splitting that is linear in k, or one with a coefficient under 0.05 eV Å."]}, "run_times": {"this_property": ["r²SCAN single point, 2 runs (6 atoms): 9 s (36 k-points) and 25 s (108 k-points) on 4 vCPUs (Intel Xeon).", "r²SCAN single point with band energies, 2 runs (6 atoms, 36 k-points): 22 s (bands at 13 k-points) and 39 s (bands at 42 k-points) on 4 vCPUs (Intel Xeon).", "r²SCAN+SOC single point with band energies (6 atoms, 36 k-points, with a search for the band edges over many further k-points): 2.3 min on 16 vCPUs (Intel Xeon).", "Together these used 43 vCPU-minutes."]}}